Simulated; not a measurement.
{"series": "A vacancy of O, in a stack of amorphous Al₂O₃ between Pt(111) electrodes, by its depth", "what_changes": "its depth", "about": "These values are gathered from the members' own records, and the series may have further members that aren't given here. A pair of members is compared in the methods that have both. The methods disagree on it if two put it in opposite orders, each by more than any stated margin, and it's otherwise too close to tell if one is within that margin. Signs are counted likewise. A percentage is null where the mean size is within the margin. Agreement between methods doesn't show that they're right.", "quantities": [{"quantity": "the formation energy at the electrode's Fermi level, with atoms from their elements, in eV", "methods_and_checks": ["Plane-wave PAW DFT, with waves that fade out about a cutoff of 510 eV and end at 561, a shifted 2×2×1 k-mesh and 0.2 eV of Gaussian smearing, extrapolated to none. The meta-GGA r²SCAN relaxed all the atoms, and so did the screened hybrid HSE06 for a defect that was put over 3.5 Å into the oxide. The other values, with the meta-GGA LAK's and the GGA PBEsol's, are single points on r²SCAN's structures. Each functional's last run had a search for lower electronic states, and a free spin unless a note says otherwise. A hybrid gives the oxide the widest gap of these, and is the least suited to the metal. Against 10 measured barriers for electrons, in stacks with stoichiometric interfaces, HSE06 was 1.34 eV off on average (42% of their size), mostly too low. That failed our check, as it did no better between like cases than predicting no change. Against 8 measured barriers for electrons, in stacks with oxidised interfaces, HSE06 was 0.80 eV off on average (25% of their size), mostly too low. That failed our check, as it did no better between like cases than predicting no change. A defect's shift of the barrier had the measured sign in 9 of 9 cases in HSE06, as a median over sites, though 7 of those medians were under 0.1 eV. No formation energy or size of a shift was checked. The members also differ in their sites' own bonding. The cell is neutral, so any charge on the defect comes from the electrodes, whose Fermi level sets it. Every value is for this cell's 9.9 × 10¹³ defects per cm², with no correction to a lone defect. Inside the oxide that density favours smaller charges, lowers a positive defect's levels and raises a negative one's. No value has vibrations or temperature. In r²SCAN this glass's bands lie about 0.5 eV lower in its middle than near its faces, which a charged defect feels, and which the given edges average out. "], "members": [{"member": "2.3 Å from the electrode's outer plane at interface 1, where O151 had two Al and one Pt", "note": "It's only metastable here: a relaxation in which the vacancy hopped or its surroundings rebonded gave a lower formation energy, of about 3.51 eV in r²SCAN. With a free spin HSE06 makes a false magnet of this electrode (0.50 μB on its average atom), so its values here have no spin. With a free spin LAK makes a false magnet of this electrode (0.47 μB on its average atom), so its values here have no spin.", "HSE06": 3.29, "LAK": 3.44, "r²SCAN": 3.67, "PBEsol": 3.68}, {"member": "3.2 Å from the electrode's outer plane at interface 1, in the amorphous Al₂O₃, where O153 had three Al", "note": "In every relaxation with r²SCAN the vacancy hopped or its surroundings rebonded, so those values are of what it became. The place, bonds and peaks given are the first site's, and it may now lie several Å from there. In r²SCAN the bonding also changed over 5 Å from the defect (Al131–O201, Al150–O184, Al190–O193 and Al84–O201), which is particular to this model, and the bands' shifts include that dipole. With a free spin HSE06 makes a false magnet of this electrode (0.50 μB on its average atom), so its values here have no spin. With a free spin LAK makes a false magnet of this electrode (0.47 μB on its average atom), so its values here have no spin.", "HSE06": 2.52, "LAK": 3.16, "r²SCAN": 2.94, "PBEsol": 2.66}, {"member": "5.6 Å from the electrode's outer plane at interface 1, in the amorphous Al₂O₃, where O168 had four Al", "note": "Its charge state is +2 in HSE06, LAK and r²SCAN. In every relaxation with r²SCAN the vacancy hopped or its surroundings rebonded, so those values are of what it became. The place, bonds and peaks given are the first site's, and it may now lie several Å from there. It's only metastable here: a relaxation in which the vacancy hopped or its surroundings rebonded gave a lower formation energy, of about 2.27 eV in HSE06. In HSE06 and r²SCAN the bonding also changed over 5 Å from the defect (5 bonds), which is particular to this model, and the bands' shifts include that dipole. Atoms there moved by up to 1.2 Å, so in another cell the energy could differ by half an eV or more. By a continuum model that is good to about a factor of two, with a charge of +2 its periodic copies raise the formation energy by roughly 0.3 eV, against a lone defect's between the same electrodes. With a free spin HSE06 makes a false magnet of this electrode (0.50 μB on its average atom), so its values here have no spin. With a free spin LAK makes a false magnet of this electrode (0.47 μB on its average atom), so its values here have no spin.", "HSE06": 4.34, "LAK": 2.19, "r²SCAN": 2.34}, {"member": "7.5 Å from the electrode's outer plane at interface 1, in the amorphous Al₂O₃, where O166 had three Al", "note": "Its charge state is +2 in HSE06, LAK and r²SCAN. In r²SCAN Al169 has left its site, 8.4 Å from the electrode's outer plane at interface 1, in the amorphous Al₂O₃, for a place 1.8 Å away and 9.0 Å from the electrode's outer plane at interface 1, in the amorphous Al₂O₃. So the values are of the defect together with that rearrangement. In HSE06 and r²SCAN the bonding also changed over 5 Å from the defect (9 bonds), which is particular to this model, and the bands' shifts include that dipole. Atoms there moved by up to 1.3 Å, so in another cell the energy could differ by half an eV or more. By a continuum model that is good to about a factor of two, with a charge of +2 its periodic copies raise the formation energy by roughly 0.5 eV, against a lone defect's between the same electrodes. With a free spin HSE06 makes a false magnet of this electrode (0.50 μB on its average atom), so its values here have no spin. With a free spin LAK makes a false magnet of this electrode (0.47 μB on its average atom), so its values here have no spin.", "HSE06": 2.95, "LAK": 3.63, "r²SCAN": 3.44}, {"member": "9.0 Å from the electrode's outer plane at interface 2, in the amorphous Al₂O₃, where O108 had three Al", "note": "Its charge state is +2 in HSE06, LAK and r²SCAN. In HSE06 and r²SCAN the bonding also changed over 5 Å from the defect (12 bonds), which is particular to this model, and the bands' shifts include that dipole. Atoms there moved by up to 1.2 Å, so in another cell the energy could differ by half an eV or more. With a free spin HSE06 makes a false magnet of this electrode (0.50 μB on its average atom), so its values here have no spin. With a free spin LAK makes a false magnet of this electrode (0.47 μB on its average atom), so its values here have no spin.", "HSE06": 2.37, "LAK": 2.72, "r²SCAN": 2.6}, {"member": "2.2 Å from the electrode's outer plane at interface 2, where O164 had two Al and one Pt", "note": "The barrier's shift is this form's, and not the defect's in general. In r²SCAN another form, in which no atom has left its site, is 0.14 eV higher, and at this cell's density shifts it by −0.40 eV instead of −0.51. With a free spin HSE06 makes a false magnet of this electrode (0.50 μB on its average atom), so its values here have no spin. With a free spin LAK makes a false magnet of this electrode (0.47 μB on its average atom), so its values here have no spin.", "HSE06": 3.33, "LAK": 3.74, "r²SCAN": 3.73, "PBEsol": 3.61}], "agreement": {"margin": 0.05, "all methods": {"on_each_member's_sign": {"agree": 6, "disagree": 0}, "on_each_pair's_order": {"agree": 8, "disagree": 7}}, "LAK against HSE06": {"on_each_member's_sign": {"agree": 6, "disagree": 0}, "on_each_pair's_order": {"agree": 8, "disagree": 6, "too_close_to_tell": 1}, "mean_difference": 0.0133, "mean_absolute_difference_as_percent_of_the_mean_size": 23.3, "mean_absolute_difference_in_changes_between_members_as_percent_of_their_mean_size": 124.2}, "r²SCAN against HSE06": {"on_each_member's_sign": {"agree": 6, "disagree": 0}, "on_each_pair's_order": {"agree": 9, "disagree": 5, "too_close_to_tell": 1}, "mean_difference": -0.0133, "mean_absolute_difference_as_percent_of_the_mean_size": 20.9, "mean_absolute_difference_in_changes_between_members_as_percent_of_their_mean_size": 103.3}, "PBEsol against HSE06": {"on_each_member's_sign": {"agree": 3, "disagree": 0}, "on_each_pair's_order": {"agree": 2, "disagree": 0, "too_close_to_tell": 1}, "mean_difference": 0.27, "mean_absolute_difference_as_percent_of_the_mean_size": 8.9, "mean_absolute_difference_in_changes_between_members_as_percent_of_their_mean_size": 30.9}}}, {"quantity": "the shift of the electron barrier at the nearer interface, in eV", "methods_and_checks": ["Plane-wave PAW DFT, with waves that fade out about a cutoff of 510 eV and end at 561, a shifted 2×2×1 k-mesh and 0.2 eV of Gaussian smearing, extrapolated to none. The meta-GGA r²SCAN relaxed all the atoms, and so did the screened hybrid HSE06 for a defect that was put over 3.5 Å into the oxide. The other values, with the meta-GGA LAK's and the GGA PBEsol's, are single points on r²SCAN's structures. Each functional's last run had a search for lower electronic states, and a free spin unless a note says otherwise. A hybrid gives the oxide the widest gap of these, and is the least suited to the metal. Against 10 measured barriers for electrons, in stacks with stoichiometric interfaces, HSE06 was 1.34 eV off on average (42% of their size), mostly too low. That failed our check, as it did no better between like cases than predicting no change. Against 8 measured barriers for electrons, in stacks with oxidised interfaces, HSE06 was 0.80 eV off on average (25% of their size), mostly too low. That failed our check, as it did no better between like cases than predicting no change. A defect's shift of the barrier had the measured sign in 9 of 9 cases in HSE06, as a median over sites, though 7 of those medians were under 0.1 eV. No formation energy or size of a shift was checked. The members also differ in their sites' own bonding. The cell is neutral, so any charge on the defect comes from the electrodes, whose Fermi level sets it. Every value is for this cell's 9.9 × 10¹³ defects per cm², with no correction to a lone defect. Inside the oxide that density favours smaller charges, lowers a positive defect's levels and raises a negative one's. No value has vibrations or temperature. In r²SCAN this glass's bands lie about 0.5 eV lower in its middle than near its faces, which a charged defect feels, and which the given edges average out. "], "members": [{"member": "2.3 Å from the electrode's outer plane at interface 1, where O151 had two Al and one Pt", "note": "It's only metastable here: a relaxation in which the vacancy hopped or its surroundings rebonded gave a lower formation energy, of about 3.51 eV in r²SCAN. With a free spin HSE06 makes a false magnet of this electrode (0.50 μB on its average atom), so its values here have no spin. With a free spin LAK makes a false magnet of this electrode (0.47 μB on its average atom), so its values here have no spin.", "HSE06": -0.25, "LAK": -0.24, "r²SCAN": -0.24, "PBEsol": -0.21}, {"member": "2.2 Å from the electrode's outer plane at interface 2, where O164 had two Al and one Pt", "note": "The barrier's shift is this form's, and not the defect's in general. In r²SCAN another form, in which no atom has left its site, is 0.14 eV higher, and at this cell's density shifts it by −0.40 eV instead of −0.51. With a free spin HSE06 makes a false magnet of this electrode (0.50 μB on its average atom), so its values here have no spin. With a free spin LAK makes a false magnet of this electrode (0.47 μB on its average atom), so its values here have no spin.", "HSE06": -0.53, "LAK": -0.52, "r²SCAN": -0.51, "PBEsol": -0.46}], "agreement": {"margin": 0.02, "all methods": {"on_each_member's_sign": {"agree": 2, "disagree": 0}, "on_each_pair's_order": {"agree": 1, "disagree": 0}}, "LAK against HSE06": {"on_each_member's_sign": {"agree": 2, "disagree": 0}, "on_each_pair's_order": {"agree": 1, "disagree": 0}, "mean_difference": 0.01, "mean_absolute_difference_as_percent_of_the_mean_size": 2.6, "mean_absolute_difference_in_changes_between_members_as_percent_of_their_mean_size": 0.0}, "r²SCAN against HSE06": {"on_each_member's_sign": {"agree": 2, "disagree": 0}, "on_each_pair's_order": {"agree": 1, "disagree": 0}, "mean_difference": 0.015, "mean_absolute_difference_as_percent_of_the_mean_size": 3.8, "mean_absolute_difference_in_changes_between_members_as_percent_of_their_mean_size": 3.6}, "PBEsol against HSE06": {"on_each_member's_sign": {"agree": 2, "disagree": 0}, "on_each_pair's_order": {"agree": 1, "disagree": 0}, "mean_difference": 0.055, "mean_absolute_difference_as_percent_of_the_mean_size": 14.1, "mean_absolute_difference_in_changes_between_members_as_percent_of_their_mean_size": 10.7}}}]}